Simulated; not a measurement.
{"formula": "KGdSeS", "space_group": "R3m", "property": "band gap", "method": {"name": "HSE06, without phonons or spin–orbit coupling", "program": "dft", "known_error": "In our tests on 150 semiconductors to which it gave 1 to 4 eV, HSE06 missed the measured gap by 0.3 eV on average, and was up to about 1 eV too narrow in ionic ones."}, "notes": ["Whether the gap is direct is judged in the zone of the magnetic cell, which is 4 times as large as the crystal's primitive cell and folds its bands.", "HSE06 with spin–orbit coupling isn't set up here for magnets.", "The remaining notes are on the crystal's structure and ground state.", "r²SCAN+rVV10 can choose the wrong magnetic order, or give one to a crystal that really has none."], "values": {"band_gap_eV": 2.91, "gap_type": "direct", "least_direct_gap_eV": 2.91, "band_gap_with_spin_orbit_eV": null}, "structure": {"cell": {"a": 4.142, "c": 22.243}, "sites": [["K", "3a", 0, 0, 0], ["Gd", "3a", 0, 0, 0.4945], ["Se", "3a", 0, 0, 0.2343], ["S", "3a", 0, 0, 0.7625]], "relaxed_in": "r²SCAN+rVV10", "starting_structure": "a calculated one from the Open Quantum Materials Database"}, "ground_state": {"method": "r²SCAN+rVV10", "program": "dft", "energy_above_hull_meV_per_atom": 4, "band_gap_eV": 2.41, "magnetic_order": "antiferromagnetic"}, "run_times": {"this_property": ["HSE06 single point with band energies (16 atoms, 20 k-points, bands at 6 k-points, spin-polarised): 2.8 min on 16 vCPUs (Intel Xeon).", "PBEsol+U single point (16 atoms, 6 k-points, spin-polarised): 17 s on 4 vCPUs (Intel Xeon).", "HSE06 single point (16 atoms, 20 k-points, spin-polarised): 33 s on 16 vCPUs (AMD EPYC).", "Together these used 54 vCPU-minutes."]}}